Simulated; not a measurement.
{"formula": "MnSnSb", "space_group": "Fmmm", "property": "Mössbauer parameters", "of": {"nucleus": "121Sb"}, "method": {"name": "r²SCAN", "program": "dft", "known_error": "In our tests its isomer shifts missed 16 measured ones by 0.5 mm/s on average, and its quadrupole couplings missed 83 measured ones of various elements, three of them Sb's, by 10% in the median."}, "notes": ["The parameters are for atoms at rest. Velocities are for the γ ray of 37.13 keV. The coupling is eQVzz, for the ground level's tabulated quadrupole moment Q of −543 mb (Stone, IAEA, INDC(NDS)-0833, 2021).", "The hyperfine field rests on the calculated magnetic order, leaves out its orbital and dipolar parts, and isn't given as a value. At Sb in Pd₂MnSb it was 15% too large (Phys. Rev. C 13, OSTI 7362589).", "The isomer shift is against InSb, from the density at the nucleus by a straight line that is fitted to the measured shifts of 16 sites. In our tests that line put InSb itself at +0.47 mm/s, and not at zero. How well it ranks similar crystals hasn't been tested.", "Spin–orbit coupling is left out, which can move the gradients at and beside Sn and Sb. In our tests it moved some heavy elements' by next to nothing, and Bi's in Bi₂Se₃ by over half.", "The gradients are those of the magnetic state, whose order, uneven filling of the orbitals or slight distortion can give a site a gradient or an asymmetry that the structure's symmetry forbids.", "The remaining notes are on the crystal's structure and ground state.", "r²SCAN puts grey tin, the reference for Sn, about 0.1 eV per atom too far below white tin, the metal (against the real difference in Mehl et al., arXiv:2010.07168). So a metal's formation energy can be about 0.1 eV too high for each Sn atom, as our fit to measured intermetallics also finds, with a wide scatter. That changes its energy above the hull only where elemental Sn is a competing phase.", "r²SCAN can give a metal moments that are too large, or that the real one lacks, and can choose the wrong order.", "r²SCAN's large moments on Mn made several metals' volumes over 5% too large in our tests."], "caution": "The crystal's structure or ground state is in some doubt; see the notes after the results.", "values": {"sites": {"Sb": {"isomer_shift_mm_per_s": -1.87, "quadrupole_coupling_mm_per_s": 5.36, "Vzz_1e21_V_per_m2": -12.2, "asymmetry": 0.72, "Vzz_axis": "along b", "contact_hyperfine_field_T": null}}}, "structure": {"cell": {"a": 5.825, "b": 9.179, "c": 9.712}, "sites": [["Mn", "8f", 0.25, 0.25, 0.25], ["Sn", "8h", 0, 0.1649, 0], ["Sb", "8i", 0, 0, 0.3403]], "relaxed_in": "r²SCAN", "starting_structure": "a calculated one, made by putting other elements into a structure from the Materials Project or the Crystallography Open Database and relaxing it with the learned potential PET-OMat"}, "ground_state": {"method": "r²SCAN", "program": "dft", "energy_above_hull_meV_per_atom": 175, "magnetic_order": "antiferromagnetic"}, "notes_on_the_results": {"notes": ["At Sb the calculation gives a contact hyperfine field of zero.", "By Löwdin's projections, Sb's valence shell holds 1.79 s and 3.40 p electrons, of which the p orbital along the axis of Vzz holds 1.24 electrons, and the two across it 1.08 each on average. These counts move charge from anions to cations, so they compare only between sites with like neighbours, and to about 0.03 electron. In our tests an imbalance of under 0.2 electron followed the gradient poorly. In a few test crystals an s electron was worth about −19 mm/s of shift, and a p electron +1.", "The remaining notes are on the crystal's structure and ground state.", "Against the structure on which the magnetic orders were first compared, the lowest one's relaxation strains the crystal by up to 3.6%."]}, "run_times": {"this_property": ["r²SCAN single point with electric field gradients, 2 runs (6 atoms, spin-polarised): 37 s (1,372 k-points) and 97 s (2,880 k-points) on 16 vCPUs (AMD EPYC).", "r²SCAN single point (6 atoms, 9×9×9 k-mesh, spin-polarised): 32 s on 16 vCPUs (AMD EPYC).", "Together these used 44 vCPU-minutes."]}}